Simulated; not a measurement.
{"formula": "V2AuGa", "space_group": "P4/mmm", "property": "magnetocrystalline anisotropy and orbital moments", "method": {"name": "r²SCAN with spin–orbit coupling, in the projected form, by second variation, summed by tetrahedra, without the spins' canting", "program": "dft", "known_error": "On 20 ferromagnetic metals in our tests, given their measured structures and orders, it had the measured easy direction for 16 and the anisotropy constant within a factor of two for 10, but another order can reverse its sign. r²SCAN has no unique form for spins that can tilt. On 60 random magnets with small cells, in the DFT code but with smearing, older PAW data and coarser k-meshes, the spin–orbit part in its multicollinear form, which we trust less, differed from the projected form's by a median of 21%, and had the other sign for 6."}, "notes": ["In the calculated order, spins are opposed in all of the V–V pairs at 2.68 Å and in none at 3.78 Å. The real crystal's pattern can be another.", "With so heavy an element, second variation can be a third off a self-consistent result.", "The anisotropy is for 0 K, and includes the dipolar energy. We haven't tested the orbital moments against measurements.", "The remaining notes are on the crystal's structure and ground state.", "r²SCAN can give a metal moments that are too large, or that the real one lacks, and can choose the wrong order.", "r²SCAN's large moments on V made several metals' volumes over 5% too large in our tests."], "values": {"anisotropy_constant_MJ_per_m3": -1.62, "anisotropy_energy_meV_per_magnetic_atom": -0.3, "easy_plane_at_right_angles_to": "c", "direction_is_clear_of_the_k_point_error": true, "orbital_moments_μB": {"spins along c": {"V": -0.021}, "spins along a": {"V": -0.026}}}, "structure": {"cell": {"a": 3.784, "c": 4.185}, "sites": [["V", "2e", 0, 0.5, 0.5], ["Au", "1a", 0, 0, 0], ["Ga", "1c", 0.5, 0.5, 0]], "relaxed_in": "r²SCAN", "starting_structure": "a calculated one from the Alexandria database"}, "ground_state": {"method": "r²SCAN", "program": "dft", "energy_above_hull_meV_per_atom": 0, "magnetic_order": "antiferromagnetic"}, "notes_on_the_results": {"notes": ["Spin–orbit coupling is added to the collinear state by second variation. In r²SCAN the spin moments within atomic spheres are V ±1.69 μB.", "The spins lie in the plane at right angles to c. Along c they cost 0.302 meV per magnetic atom more, so K = −1.62 MJ/m³, to within about 0.08 from the k-points and how they are summed.", "In meV per magnetic atom, the energy along a less that along c is made of −0.313 from spin–orbit coupling in second variation with smearing, −0.006 from removing the smearing and +0.017 from the dipolar fields between the atoms (without a sample's shape). Half the change in each element's spin–orbit energy is V −0.018, Au −0.290, Ga +0.017. That splits what two elements cause together equally between them, and would add up to the first part if second order were exact.", "Orbital moments are means over a site's atoms, projected on orthogonalised (Löwdin) atomic orbitals, in second variation, and positive where parallel to the atom's spin.", "The dipolar part is summed over the spin density of the run without spin–orbit coupling. It leaves out each atom's field on itself, taking an atom to be all the points that lie nearest to it. With touching spheres as the atoms, it would be +0.019 meV per magnetic atom, in place of +0.017.", "In its projected form, r²SCAN sees the spin density only along the direction that is being tested, so a tilt of the spins away from that direction has no exchange field. Symmetry lets the spins cant when they lie along some of these directions. The projected form leaves out the energy of that canting, which can exceed the whole anisotropy, and reverse its sign.", "The finest k-mesh has 3,456 points. The directions' energies are summed on it by tetrahedra, which have no smearing but converge more slowly with the k-mesh. The density, the spin and orbital moments and the elements' shares have a Gaussian smearing of 0.1 eV. The PAW data and the cutoff, of 462 eV, are the defaults of the DFT code."]}, "run_times": {"this_property": ["r²SCAN single point (8 atoms, 432 k-points, spin-polarised): 15 s on 4 vCPUs (Intel Xeon).", "NumPy and SciPy, dipolar sum over the spin density: 2 s on 4 vCPUs (Intel Xeon).", "r²SCAN single point with force-theorem magnetic anisotropy, continued from the converged state (8 atoms, 432 k-points, 3,456-point k-mesh for the non-self-consistent bands, spin-polarised): 2.0 min on 4 vCPUs (Intel Xeon).", "Together these used 9.2 vCPU-minutes."]}}